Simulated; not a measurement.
{"formula": "HfCo12B6", "space_group": "R-3m", "property": "electric field gradients and quadrupole couplings", "method": {"name": "r²SCAN", "program": "dft", "known_error": "In our tests on 74 crystals, none a known magnet or with a U, 83 quadrupole couplings lay typically 10% from the measured ones, but small ones can be far off, and in four salts with nearly degenerate d orbitals Fe's Mössbauer splittings were mostly 1.6 to 3 times too large."}, "notes": ["The gradients are for atoms at rest. Vzz is the tensor's principal value of largest size. A coupling is the size of eQVzz/h, for the isotope's tabulated quadrupole moment Q (Stone, IAEA, INDC(NDS)-0833, 2021). A site's number counts its element's sites in the structure's order.", "Spin–orbit coupling is left out, which can move the gradients at and beside Hf. In our tests it moved some heavy elements' by next to nothing, and Bi's in Bi₂Se₃ by over half.", "The gradients are those of the magnetic state, whose order, uneven filling of the orbitals or slight distortion can give a site a gradient or an asymmetry that the structure's symmetry forbids. Where it makes a site's atoms differ, the largest is given. An NQR line leaves out the hyperfine field of that order, which would split it.", "The remaining notes are on the crystal's structure and ground state.", "r²SCAN puts the magnetic metals Cr, Fe and Co too low in energy beside many of their compounds, so one that has been made can seem unstable, most of all where that element is among its competing phases.", "r²SCAN can give a metal moments that are too large, or that the real one lacks, and can choose the wrong order."], "caution": "Some of these results are doubtful; see the notes after them.", "structure": {"cell": {"a": 9.284, "c": 7.247}, "sites": [["Hf", "3a", 0, 0, 0], ["Co", "18g", 0.3688, 0, 0.5], ["Co", "18h", 0.0888, 0.9112, 0.3604], ["B", "18h", 0.1521, 0.8479, 0.6145]], "relaxed_in": "r²SCAN", "starting_structure": "a calculated one from the Alexandria database"}, "values": {"sites": {"Hf": {"Vzz_1e21_V_per_m2": -16.6, "asymmetry": 0.0, "isotope": "177Hf", "quadrupole_coupling_size_MHz": 1355, "highest_NQR_line_MHz": 290}, "Co1": {"Vzz_1e21_V_per_m2": 2.83, "asymmetry": 0.68, "isotope": "59Co", "quadrupole_coupling_size_MHz": 28.7, "highest_NQR_line_MHz": 5.86}, "Co2": {"Vzz_1e21_V_per_m2": -3.41, "asymmetry": 0.16, "isotope": "59Co", "quadrupole_coupling_size_MHz": 34.6, "highest_NQR_line_MHz": 7.41}, "B": {"Vzz_1e21_V_per_m2": 0.84, "asymmetry": 0.7, "Vzz_axis": "at 71° to its shortest bond (to Co)", "isotope": "11B", "quadrupole_coupling_size_MHz": 0.821, "highest_NQR_line_MHz": 0.443}}}, "ground_state": {"method": "r²SCAN", "program": "dft", "energy_above_hull_meV_per_atom": 109, "magnetic_order": "ferromagnetic"}, "notes_on_the_results": {"notes": ["By Löwdin's projections, B's p orbital along the axis of Vzz holds 0.92 electrons, and the two across it 0.97 each on average. These counts move charge from anions to cations, so they compare only between sites with like neighbours, and to about 0.03 electron. In our tests an imbalance of under 0.2 electron followed the gradient poorly.", "At Hf, Co1 and Co2, a coarser mesh of k-points may change the gradient by up to a quarter, or by 0.04 × 10²¹ V/m² where it is small."]}, "run_times": {"this_property": ["r²SCAN single point with electric field gradients, 2 runs (19 atoms, spin-polarised): 79 s (540 k-points) and 2.6 min (11×11×11 k-mesh) on 16 vCPUs (Intel Xeon).", "r²SCAN single point (19 atoms, 640 k-points, spin-polarised): 38 s on 16 vCPUs (AMD EPYC).", "Together these used 73 vCPU-minutes."]}}